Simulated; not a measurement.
{"formula": "Np3(SH)S5", "space_group": "Cmc2_1", "property": "orbital make-up of the electronic states", "method": {"name": "r²SCAN, with Löwdin's projections of the states", "program": "our DFT code", "known_error": "In our tests on 61 crystals, our DFT code and VASP agreed within 0.05 eV on a centre and 1 point on a share nine times in ten, but another choice of orbitals often changes a share by 10 to 60% of itself, and typically moves a centre by 0.1 eV, or by 0.3 for an early metal's d and 0.7 for a metal's p."}, "notes": ["Our DFT code projects the states on free atoms' orbitals, made orthogonal by Löwdin's method, and our own script averages over energy, so counts and shares are approximate.", "A shell's centre is the mean energy of the middle 80% of its filled states, over all its element's atoms, and its marks are the means around their 10% and 90% points. Its count includes its share of the bonds, so a formally empty shell has one too.", "Energies are from the Fermi level, and states are counted down to −12 eV, or −17 for Np 6d and S 3p. A shell may have gaps between its marks, so its centre is a mean and needn't be a level. Weight in a distant band can pull a mark far out, and the centre too.", "In reality the 5f states of Np are much changed by spin–orbit coupling and by correlation, which are left out, so their figures are only a rough guide.", "Densities of states are of both spins, and are converged to about 5%, except beside narrow peaks and in dips. Those at the Fermi level are averaged over about 0.1 eV, so beside a steep edge they take in its tail.", "The rest of the states lies in shells that aren't named, such as most elements' outer s, or in no orbital, as between the atoms. Most metals' empty p shells aren't projected on, so their neighbours' counts and shares take in part of that weight.", "The d shell of Np is wide enough to take in part of the neighbours' states, so its weight in the filled states and at the Fermi level can be too high.", "The remaining notes are on the crystal's structure and ground state.", "A partly filled 5f shell has several states in r²SCAN, and a calculation can end in one that is up to 0.1 eV per atom above the lowest, with another gap and another ranking of the magnetic orders.", "The ground state's moments on neptunium are the spins alone, without the orbital moments that spin–orbit coupling brings. The real moments on neptunium, and their order, may be quite different, or they may vanish.", "r²SCAN puts the filled 5f levels of neptunium too high and the empty ones too low, which can close a gap, and then makes its magnetic order unreliable.", "r²SCAN can give a metal moments that are too large, or that the real one lacks, and can choose the wrong order."], "structure": {"cell": {"a": 10.694, "b": 13.196, "c": 6.559}, "sites": [["Np", "4a", 0, 0.1047, 0], ["Np", "8b", 0.183, 0.3957, 0.0994], ["H", "4a", 0, 0.2637, 0.474], ["S", "4a", 0, 0.2681, 0.2679], ["S", "4a", 0, 0.484, 0.8622], ["S", "8b", 0.1604, 0.0324, 0.2943], ["S", "8b", 0.1673, 0.2277, 0.831]], "relaxed_in": "r²SCAN", "starting_structure": "a calculated one from the Alexandria database"}, "values": {"filled_shells": {"Np 6d": {"electrons_per_atom": 2.1, "centre_eV": null, "lower_mark_eV": null, "upper_mark_eV": -1.8}, "Np 5f": {"electrons_per_atom": 4.0, "centre_eV": -1.07, "lower_mark_eV": -2.5, "upper_mark_eV": -0.4}, "H 1s": {"electrons_per_atom": 0.5, "centre_eV": -6.37, "lower_mark_eV": -6.6, "upper_mark_eV": -4.0}, "S 3p": {"electrons_per_atom": 4.5, "centre_eV": -2.89, "lower_mark_eV": -4.7, "upper_mark_eV": -1.4}}, "states_at_the_fermi_level_per_eV_per_atom": 0.4, "mean_states_per_eV_per_atom_in_ranges_from_the_fermi_level": {"−1.5 to 0 eV": 0.82, "−0.3 to 0 eV": 0.27, "0 to 0.3 eV": 0.32, "0 to 1.5 eV": 0.7}, "shares_at_the_fermi_level_percent": {"Np 5f": 75, "S 3p": 18, "Np 6d": 5, "the rest": 2}, "states_at_the_fermi_level_per_eV_per_atom_of_its_element": {"Np 6d": 0.061, "Np 5f": 1.01, "H 1s": 0.005, "S 3p": 0.12}}, "ground_state": {"method": "r²SCAN", "program": "our DFT code", "energy_above_hull_meV_per_atom": 88, "magnetic_order": "ferromagnetic"}, "notes_on_the_results": {"notes": ["Part of Np 6d lies far down, among the s bands, which pull its lower mark down to −12.5 eV, and can pull its centre too, which comes out at −4.71 eV, so neither is given as a value.", "Within 1.5 eV of the Fermi level the density of states, per eV and atom and averaged over about 0.1 eV, is highest (1.65) at +1.40 eV. Within 1.5 eV of the Fermi level it is lowest (0.14) at +0.30 eV."]}, "run_times": {"this_property": ["Our DFT code, r²SCAN single point with density of states (20 atoms, 150 k-points, 640-point k-mesh for the density of states, spin-polarised): 20 min on 16 vCPUs (Intel Xeon)."]}}